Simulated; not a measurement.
{"formula": "ThTaN3", "space_group": "Pm-3m", "property": "electric field gradients and quadrupole couplings", "method": {"name": "r²SCAN", "program": "dft", "known_error": "In our tests on 74 crystals, 83 quadrupole couplings of various elements lay typically 10% from the measured ones, and within 25% four times in five, though small ones can be far off."}, "notes": ["The gradients are for atoms at rest. Vzz is the tensor's principal value of largest size. A coupling is the size of eQVzz/h, for the isotope's tabulated quadrupole moment Q (Stone, IAEA, INDC(NDS)-0833, 2021).", "Spin–orbit coupling is left out, which can move the gradients at and beside Th and Ta. In our tests it moved some heavy elements' by next to nothing, and Bi's in Bi₂Se₃ by over half.", "The remaining notes are on the crystal's structure and ground state.", "A real form can lie above another if it is made at high pressure or temperature. DFT can also misrank two forms, as r²SCAN puts rutile above anatase, and hcp Co above bcc.", "The ground state's two gaps alone don't show whether spin–orbit coupling has inverted the bands.", "With spin–orbit coupling a gap in r²SCAN is usually too narrow, unless the bands are inverted, so it needn't be nearer the real one than the gap without."], "caution": "The crystal's structure or ground state is in some doubt; see the notes after the results.", "values": {"sites": {"Th": {"Vzz_1e21_V_per_m2": 0.0}, "Ta": {"Vzz_1e21_V_per_m2": 0.0}, "N": {"Vzz_1e21_V_per_m2": -4.23, "asymmetry": 0.0, "Vzz_axis": "along ⟨100⟩ (towards a neighbouring Ta)", "isotope": "14N", "quadrupole_coupling_size_MHz": 2.09, "highest_NQR_line_MHz": 1.57}}}, "structure": {"cell": {"a": 4.044}, "sites": [["Th", "1a", 0, 0, 0], ["Ta", "1b", 0.5, 0.5, 0.5], ["N", "3c", 0, 0.5, 0.5]], "relaxed_in": "r²SCAN", "starting_structure": "a calculated one from the Materials Project"}, "ground_state": {"method": "r²SCAN", "program": "dft", "energy_above_hull_meV_per_atom": 227, "magnetic_order": "none"}, "notes_on_the_results": {"notes": ["Among the atoms of N, Vzz lies along 3 different directions.", "By Löwdin's projections, N's p orbital along the axis of Vzz holds 1.49 electrons, and the two across it 1.37 each on average. These counts move charge from anions to cations, so they compare only between sites with like neighbours, and to about 0.03 electron. In our tests an imbalance of under 0.2 electron followed the gradient poorly.", "The remaining notes are on the crystal's structure and ground state.", "The crystal lies 227 meV per atom above another structure of this formula, one from the Materials Project in space group Pnma.", "In r²SCAN, a gap as narrow as this crystal's is often half the real one, or less."]}, "run_times": {"this_property": ["r²SCAN single point with electric field gradients (5 atoms, 9×9×9 k-mesh): 5 s on 4 vCPUs (AMD EPYC).", "r²SCAN single point (5 atoms, 9×9×9 k-mesh): 4 s on 4 vCPUs (AMD EPYC).", "Together these used 36 vCPU-seconds."]}}